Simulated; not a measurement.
{"formula": "Hf3ZrS8", "space_group": "R-3m", "property": "point defect", "of": {"defect": "Zr vacancy"}, "method": {"name": "r²SCAN+rVV10 supercell at one k-point, searched from several starting structures in PBEsol, corrected for its size, and set against HSE06's band edges", "program": "VASP 6.6.1, with our DFT code for the band edges and the permittivity, and pydefect 0.10.1 for the correction"}, "notes": ["Charges from +2 to −4 were calculated, in a supercell of 48 atoms whose images lie 10.3 Å apart. There, at one mean-value k-point, away from Γ, VASP relaxed 42 defect structures with PBEsol, and then, with r²SCAN+rVV10, the best at each charge that the defect held. A relaxation stops, often at its first step in the second functional, once it is predicted to gain under 4 meV more in the first or 8 meV in the second, and that gain is counted. One that runs out of steps may have up to 50 meV left. The size correction (after Kumagai and Oba) uses a static permittivity of 5 to 38 by axis.", "At a charge of −2 or above, the vacancy's holes can bond the anions around it in many ways. So further starting structures brought those anions together, or moved one towards the empty site. The most promising new structures, if any, were also relaxed in r²SCAN+rVV10, and count where it finds them clearly lower. A still lower one isn't ruled out.", "The remaining notes are on the crystal's structure and ground state.", "The gap in r²SCAN+rVV10 is typically 20 to 30% too narrow, by our tests."], "caution": "Some of these results are doubtful; see the notes after them.", "values": {"host_band_gap_eV": 1.7, "stable_charges": [2, 0, -2, -4], "transition_levels": [{"charges": "+2/0", "above_valence_band_eV": 0.51, "below_conduction_band_eV": 1.2}, {"charges": "0/-2", "above_valence_band_eV": 1.06, "below_conduction_band_eV": 0.64}, {"charges": "-2/-4", "above_valence_band_eV": 1.36, "below_conduction_band_eV": 0.34}], "formation_energy_with_fermi_level_at_valence_band_top_eV": {"+2": 2.62, "+1": 3.38, "0": 3.63, "-1": 4.95, "-2": 5.75, "-4": 8.47}, "formation_energy_with_fermi_level_in_mid_gap_eV": 3.63, "growth_for_these_energies": {"favours_the_defect": "most", "chemical_potentials_from_elements_at_0_K_eV": {"Zr": -4.65}, "in_equilibrium_with": ["the phases into which the crystal would decompose, in its place", "solid ZrS₂ from the Materials Project", "solid ZrS₃ from the Materials Project"]}, "opposite_growth": {"chemical_potentials_from_elements_at_0_K_eV": {"Zr": -2.79}, "in_equilibrium_with": ["the phases into which the crystal would decompose, in its place", "solid ZrS₂ from the Materials Project", "solid Zr₅S₈ (structure by analogy)"], "adds_to_formation_energy_eV": 1.86}, "capture_of_a_carrier": {"charge_before": -1, "captures": "electron", "zero_phonon_line_eV": 0.9, "relaxation_energy_eV": 0.37, "mean_phonon_energy_meV": 29, "huang_rhys_factor": 12.8, "classical_barrier_to_nonradiative_capture_eV": 0.19, "emission_peak_if_radiative_eV": 0.53, "emission_width_at_300_K_eV": 0.34}}, "structure": {"cell": {"a": 7.289, "c": 18.011}, "sites": [["Hf", "9d", 0.5, 0, 0.5], ["Zr", "3b", 0, 0, 0.5], ["S", "6c", 0, 0, 0.2463], ["S", "18h", 0.1653, 0.8347, 0.0868]], "relaxed_in": "r²SCAN+rVV10", "starting_structure": "a calculated one from the Alexandria database"}, "ground_state": {"method": "r²SCAN+rVV10", "program": "our DFT code", "energy_above_hull_meV_per_atom": 8, "magnetic_order": "none"}, "notes_on_the_results": {"notes": ["Aligned by the mean electrostatic potential, HSE06's valence-band top lies 0.31 eV below r²SCAN+rVV10's, and its conduction-band bottom 0.18 eV above r²SCAN+rVV10's, whose gap is 1.21 eV with the supercell's settings. These values leave out spin–orbit coupling, which hardly changes the ground state's gap. Unless it is said below, a deep level stays put while those edges move, so its depth changes by that edge's shift.", "The level (+2/0) takes more than one electron at once (negative U), and there the charge +1 lies 0.25 eV higher. The level (0/−2) takes more than one electron at once (negative U), and there the charge −1 lies 0.26 eV higher. The level (−2/−4) takes more than one electron at once (negative U), and there the charge −3 lies 0.19 eV higher with its hole self-trapped (and its self-interaction taken out).", "At a charge of −4, its 6 nearest S (at first 2.56 Å away) move about 0.1 Å outwards. At a charge of −2, its 6 nearest S (at first 2.56 Å away) move by up to 0.2 Å outwards and 0.7 Å inwards, and two S have formed a bond of 2.12 Å. At a charge of 0, one S atom nearby moves 2.0 Å, into the empty site, and then has 2 S at 2.12 Å. At a charge of +2, one S atom nearby moves 2.9 Å, into the empty site, and then has 3 S at 2.08 to 2.19 Å.", "These energies put the crystal 8 meV per atom above its competing phases of other formulas, which is within the functional's error, so it is taken as level with them, which narrows the chemical potentials' range or fixes them.", "At a charge of −1 the defect can capture an electron from the conduction-band bottom, which frees 0.90 eV. The atoms then move, by 2.9 amu^½ Å in mass-weighted distance, and give 0.37 eV to phonons, so the emission peaks at 0.53 eV. Of that relaxation, 0.15 eV is the correction for the cell's size, mostly for the ions' polarisation beyond it. The motion and its forces are only those within the cell. By the forces that set off that motion, the phonons' mean energy is 29 meV, and so the Huang–Rhys factor is 13. That makes the band 0.24 eV wide at half its height in the cold, and 0.34 eV at 300 K. The two states' parabolas cross 0.19 eV up, which is the classical barrier to capture without light. Any error in HSE06's gap passes into these energies. This capture is at the level (−1/−2), 0.80 eV above the valence-band top and 0.90 eV below the conduction-band bottom. That isn't among the levels above, since the state at a charge of −1 misses being stable by 0.26 eV where it comes nearest. In that state, with one unpaired electron and 59% of the atoms' spin on two S, its 6 nearest S (at first 2.56 Å away) move by up to 0.3 Å outwards and 0.7 Å inwards, and two S have formed a bond of 2.11 Å. Stiff modes rule the phonons' mean energy, so the Huang–Rhys factor is a lower bound. In our tests in GaN, this method's emission peaks were 0.15 to 0.9 eV too low.", "With the Fermi level at the valence-band top, the formation energy is 7.30 eV at a charge of −3. By these runs that charge is never stable.", "The size correction reaches 2.8 eV, so the energy at a charge of −4 is less sure. At a charge of +2 it has in effect become S on Zr's site beside a vacancy of S. No barrier to that change was calculated, so a plain vacancy may persist, with other levels. Only the nearest neighbours are listed, so longer bonds may be left out."], "on_the_method": {"known_error": "This sort of defect wasn't checked systematically, but donors' levels deeper than 0.1 eV were 0.4 eV from measured ones on average, and anion vacancies' 0.6 eV; formation energies were 0.5 eV off for Schottky and Frenkel pairs, nearly all in halides, and a like calculation of neutral oxygen vacancies was 0.8 eV off."}}, "run_times": {"this_property": ["Our DFT code, r²SCAN single point, 2 runs (12 atoms): 9 s (50 k-points) and 12 s (5×5×5 k-mesh) on 4 vCPUs (AMD EPYC).", "Our DFT code, r²SCAN single point with band energies, 2 runs (12 atoms, 50 k-points): 11 s (bands at 11 k-points) and 16 s (bands at 33 k-points) on 4 vCPUs (AMD EPYC).", "Our DFT code, HSE06 single point with band energies (12 atoms, 4×4×4 k-mesh, bands at 1 k-point): 67 s on 16 vCPUs (AMD EPYC).", "Our DFT code, r²SCAN single point with band energies (12 atoms, 4×4×4 k-mesh, bands at 4 k-points): 7 s on 4 vCPUs (AMD EPYC).", "Our DFT code, r²SCAN DFPT Γ-point phonons, permittivity and Born charges with their ground state (12 atoms, 108 k-points, 6×6×6 k-mesh for the density and further k-points of its own for the field's response): 78 s on 16 vCPUs (AMD EPYC).", "pydefect, finite-size charge corrections, 47 runs: 2 to 13 s each on 4 vCPUs, summing to 2.5 min.", "Its runs, timed or not, include those on the perfect crystal, and any on an element, but not those behind its hull of competing phases."]}}